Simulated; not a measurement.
{"formula": "TlSbO2", "space_group": "C2/c", "property": "lattice thermal conductivity", "of": {"temperature_K": 600}, "method": {"name": "the phonons' Boltzmann equation with three-phonon, four-phonon and isotope scattering, and wave-like tunnelling between branches, on forces from r²SCAN+rVV10", "program": "The DFT code, phono3py 4.13 and FourPhonon 1.3, with our own scripts for the force constants", "known_error": "In our tests near 300 K, some in PBEsol, crystals that were too anharmonic for this method or had imaginary modes came out at 0.3 to 4 times the measured value."}, "notes": ["The crystal is taken as perfectly ordered, and any mixing of its elements on one kind of site, as in a solid solution, would usually lower the conductivity, and greatly if their masses differ widely.", "Wavevectors q are in the reciprocal axes of the conventional cell.", "The vibrations are calculated without spin–orbit coupling, which can shift them with such heavy atoms.", "The remaining notes are on the crystal's structure and ground state.", "The gap in r²SCAN+rVV10 is typically 20 to 30% too narrow, by our tests."], "caution": "Some of these results are doubtful; see the notes after them.", "structure": {"cell": {"a": 7.326, "b": 10.269, "c": 5.414, "beta": 128.6}, "sites": [["Tl", "4e", 0, 0.1462, 0.25], ["Sb", "4e", 0, 0.5888, 0.25], ["O", "8f", 0.2154, 0.4796, 0.2247]], "relaxed_in": "r²SCAN+rVV10", "starting_structure": "a calculated one, made by putting other elements into a structure from the Materials Project or the Crystallography Open Database and relaxing it with the learned potential PET-OMat"}, "values": {"conductivity_W_per_m_K": null}, "ground_state": {"method": "r²SCAN+rVV10", "program": "dft", "energy_above_hull_meV_per_atom": 10, "magnetic_order": "none"}, "notes_on_the_results": {"notes": ["The conductivity isn't settled, since at 600 K the calculated widths of its phonons are on average 8.1% of their frequencies, and we trust this perturbation theory only up to 8%. The fitted force constants give no imaginary phonon.", "Much of the heat would pass by tunnelling between modes, which this method overestimates in a crystal of weakly bound layers, chains or molecules. The solution itself came to 1.14 W/(m K), as a mean over directions. That and the figures below may be far off, and count as no values. In our tests, crystals that were too anharmonic mostly came out at 0.4 to 0.9 times their measured conductivities, but CuI at 4 times. The force constants were fitted to the forces in 178 randomly displaced supercells, with Born charges found by perturbation theory with r²SCAN.", "By direction, the solution came to 1.30 W/(m K) along a, 0.52 along b and 1.76 along c, and its principal values are 0.52, 1.13 and 1.77. The lowest lies along b. The lowest isn't settled, since much of it is tunnelling between modes, which this method overestimates across weakly bound layers or chains.", "The heat capacity is 1.99 MJ/(m³ K). In displacements as large as classical thermal motion's, the cubic forces are 24% of the harmonic ones. The strongest bonds set that figure, which says little of a loosely held atom. Over all the modes, most of which carry little heat, the phonons' widths are on average 8.1% of their frequencies. Four-phonon collisions make 24% of the scattering of those that carry the heat.", "Half of the heat is carried by phonons below 33 cm⁻¹, and nine tenths below 368, in a spectrum that reaches 634. Half is carried by free paths of over 4.9 nm, in modes that hold 2.3% of the heat capacity. Half is carried by phonons that are faster than 1.7 km/s, and half by those that live longer than 4.4 ps. These medians follow whichever modes still carry the heat, so more scattering can raise them.", "By frequency, in steps of 50 cm⁻¹ from zero, the shares of the heat are 64, 8, 1, 4, 6, 3, 4, 3, 2 and 2%, with 4% above 500. By branch, counted from the lowest at each wavevector, the first 6 carry 18, 20, 24, 2, 2 and 3%, and the other 18 together 31%.", "These are the 8 modes with the largest shares of the heat on this mesh of 1,386 wavevectors, each with its number of equivalent wavevectors, its frequency, speed and lifetime, and their joint share: branch 3 at q = (1/9, 1/7, −1/11), ×4, 25 cm⁻¹, 3.5 km/s, 16 ps, 2.6%; branch 3 at q = (1/9, 0, −1/11), ×2, 23 cm⁻¹, 3.8 km/s, 22 ps, 2.5%; branch 3 at q = (0, 1/7, 0), ×2, 8 cm⁻¹, 1.7 km/s, 100 ps, 1.8%; branch 3 at q = (0, 1/7, 1/11), ×4, 26 cm⁻¹, 3.3 km/s, 10 ps, 1.5%; branch 3 at q = (1/9, 1/7, 0), ×4, 21 cm⁻¹, 2.6 km/s, 16 ps, 1.5%; branch 3 at q = (0, 0, 1/11), ×2, 24 cm⁻¹, 3.6 km/s, 13 ps, 1.4%; branch 3 at q = (1/9, 0, 0), ×2, 19 cm⁻¹, 2.8 km/s, 21 ps, 1.4%; branch 2 at q = (0, 0, 1/11), ×2, 14 cm⁻¹, 2.4 km/s, 25 ps, 1.2%. The modes nearest Γ also stand for the longer waves that the mesh misses, so their shares, and those of the lowest frequencies, depend on the mesh. The four-phonon rates are sampled at random, so the lifetime and share of a mode that is scattered mostly that way can be far off.", "It would be 28% higher without four-phonon scattering, the same with one isotope of each element, and the same by relaxation times, which treat every collision as resisting the flow. Tunnelling between modes gives 20% of it, or 0.23 W/(m K), which is left out of the shares of the heat above. Our own correction for the longest sound waves, which phono3py's mesh samples poorly, gives 8% of the conductivity. In grains of 100 nm, whose walls scatter every phonon, it is 1.01 W/(m K), or 89% as much. That includes 0.23 W/(m K) of tunnelling, which was calculated again with the walls' scattering added to the modes' widths. Of the heat in those grains, tunnelling aside, half is carried below 39 cm⁻¹ and nine tenths below 397, and the lowest three branches carry 57%. Tunnelling isn't calculated again for the mean values without four-phonon scattering and with one isotope of each element, but is held at 0.23 W/(m K).", "By the fitted force constants, the lowest optical mode at Γ is 55 cm⁻¹, moving the atoms mostly along c, with 94% of its kinetic energy on Tl; and the lowest mode of the waves that double the cell, at q = (1/2, 1/2, 1/2), is 31 cm⁻¹, with 73% of its kinetic energy on Tl and 20% on Sb. Under 40 cm⁻¹ the fit can be off by tens of cm⁻¹, and can hide a weak instability. A mode can be low because its atoms are heavy, so these shares needn't show which atom is held most loosely.", "At 600 K its phonons are strongly damped. Heat then also shifts their frequencies, which is left out, and can change the value by a third or more.", "A separate calculation of its harmonic spectrum, by frozen waves, found no imaginary mode at its own wavevectors.", "The remaining notes are on the crystal's structure and ground state.", "The crystal lies 10 meV per atom above another structure of this formula, one from our own calculations in space group Pbcm."]}, "run_times": {"this_property": ["Drawing of randomly displaced supercells: 1 s on 4 vCPUs (AMD EPYC).", "r²SCAN+rVV10 single point, 146 runs: from 4 s (32 atoms, 12 k-points) to 27 s (40 atoms, 12 k-points) on 16 vCPUs, summing to 19 min.", "r²SCAN+rVV10 single point, 36 runs: from 8 s to 12 s (both of those: 24 atoms, 12 k-points) on 4 vCPUs (AMD EPYC), summing to 5.7 min.", "r²SCAN DFPT permittivity and Born charges with their ground state (8 atoms, 90 k-points, further k-points of its own for the field's response): 8 s on 16 vCPUs (AMD EPYC).", "phono3py and FourPhonon, phonon Boltzmann transport with three-phonon scattering and randomly sampled four-phonon processes, after a fit of force constants to given forces (8 atoms, 1,386 three-phonon q-points): 4.0 min on 16 vCPUs (Intel Xeon).", "Together these used 6.4 vCPU-hours."]}}